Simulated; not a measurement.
{"formula": "CuAuIn2", "space_group": "Amm2", "property": "optical response and colour of a metal", "method": {"name": "r²SCAN", "program": "dft", "known_error": "In our tests on 21 metals, its reflectance near 633 nm missed the measured one by 4 percentage points in the median, but by 19 to 28 in copper, TiN and AuAl₂, and in an earlier test by 38 in VN."}, "notes": ["The spectrum is that of independent particles, without local fields or spin–orbit coupling. The free electrons' damping isn't calculated, but taken as 0.1 eV. The transitions between bands are smeared by 0.1 eV, and their lifetimes, which would smooth peaks and dips, are left out.", "A reflectance is a flat surface's at normal incidence, and the colour is that of its mirror reflection in daylight. They and ε are means over polarisations. The film is free-standing and has that mean ε, and the sunlight is AM1.5G. The sphere is far smaller than the wavelength, and a value for a range is a mean over photon energy.", "r²SCAN puts the filled d bands of Cu and Au too high, so any transitions from them begin too low, in a true metal by some tenths of an eV.", "The lowest plasmon is taken as the first energy at which ε₁ rises through zero with an ε₂ under 2, or under 5 if that zero is sharp. The strongest peak of energy loss can lie far higher. Over 8 eV ε₁ often grazes zero, so the plasmon can be many eV wide, and another zero could have counted. Its energy hasn't been tested against measurement."], "structure": {"cell": {"a": 4.163, "b": 3.651, "c": 10.235}, "sites": [["Cu", "2a", 0, 0, 0], ["Au", "2b", 0.5, 0, 0.1593], ["In", "2a", 0, 0, 0.7386], ["In", "2b", 0.5, 0, 0.4364]], "relaxed_in": "r²SCAN", "starting_structure": "a calculated one from the Alexandria database"}, "values": {"unscreened_plasma_energy_of_free_electrons_eV": 8.03, "least_unscreened_plasma_energy_over_polarisations_eV": 7.89, "polarisation_of_plasmon_and_onset": "none, as they are those of the mean ε", "lowest_plasmon_eV": 10.86, "interband_onset_eV": null, "reflectance_percent": {"450 nm": 77, "550 nm": 77, "633 nm": 76, "650 nm": 75}, "permittivity_at_633_nm": {"ε1": -20, "ε2": 21}, "interband_ε2": {"0.5 eV": 77, "0.75 eV": 74, "1 eV": 53, "1.25 eV": 28, "1.5 eV": 20, "2 eV": 20, "3 eV": 8.1, "5 eV": 3.4}, "plasmonic_quality_−ε1/ε2_at_633_nm": 0.93, "colour_CIELAB": {"L*": 90, "a*": -1, "b*": 0, "C*": 1}, "sunlight_absorbed_by_an_opaque_piece_percent": 19, "daylight_through_a_10_nm_film_percent": 18, "width_of_hyperbolic_range_eV": 0.0, "absorption_of_a_small_sphere_in_water_um2_per_um3": {"400 to 700 nm": 11, "700 to 1350 nm": 2.2}, "mean_interband_ε2_from_800_to_2500_nm": 50}, "ground_state": {"method": "r²SCAN", "program": "dft", "energy_above_hull_meV_per_atom": 116, "magnetic_order": "none"}, "notes_on_the_results": {"notes": ["The free electrons' plasma energy is 8.03 eV (8.3 along a, 7.9 along b and 7.9 along c). With the transitions between bands, the lowest plasmon lies at 10.86 eV, where the mean ε₁ rises through zero and ε₂, with the free electrons' part, is 1.1.", "The mean ε₂ of the transitions between bands is already over 1 at 0.3 eV, the lowest energy that is looked at, so no onset is given. A clear window, in which it stays under 1 just above the plasmon, is looked for only where the plasmon lies under 5 eV.", "At 633 nm, by axis, ε is −19 + 17i along a, −28 + 18i along b and −13 + 29i along c. Depending on the polarisation, it reflects 76% along a, 83% along b and 68% along c, a contrast of 14 points by the unrounded values.", "The absorption of a small sphere of it in water has no strong, clear peak between 0.5 and 5 eV, but rises to 157 μm² per μm³ by 5 eV. The sphere's plasmon needs ε₁ near −3.5 and a small ε₂.", "The remaining notes are on the crystal's structure and ground state.", "The crystal's relaxation began in space group Pm with 4 atoms in the primitive cell, and ended within 0.03 Å of the higher symmetry of space group Amm2."]}, "run_times": {"this_property": ["r²SCAN single point with independent-particle optics (4 atoms, 756 k-points, 378-point k-mesh for the optics, 58 bands, k·p interpolation between the k-points): 77 s on 4 vCPUs (AMD EPYC)."]}}